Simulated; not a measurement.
{"formula": "LiCdPSe4", "space_group": "I-4", "property": "refractive index and optical absorption", "method": {"name": "r²SCAN+rVV10 by independent particles, moved to HSE06's gap, without excitons, local fields, phonons or spin–orbit coupling", "program": "dft", "known_error": "In our tests on 54 crystals with direct gaps over 1.2 eV, it missed the refractive index measured below the gap by 3% on average, while Abbe numbers were about a quarter too high, and absorption near the edge was often only half the measured."}, "notes": ["Local fields, which are strong in a molecule or a molecular ion, would lower the index most along its bonds, and can halve the birefringence.", "The onsets share the error of HSE06's gap. In our tests on 150 semiconductors to which it gave 1 to 4 eV, HSE06 missed the measured gap by 0.3 eV on average, and was up to about 1 eV too narrow in ionic ones.", "Coordinates of k are in the reciprocal axes of the conventional cell.", "The remaining notes are on the crystal's structure and ground state.", "The gap in r²SCAN+rVV10 is typically 20 to 30% too narrow, by our tests."], "structure": {"cell": {"a": 6.206, "c": 9.603}, "sites": [["Li", "2a", 0, 0, 0], ["Cd", "2b", 0, 0, 0.5], ["P", "2c", 0, 0.5, 0.25], ["Se", "8g", 0.2127, 0.2708, 0.1394]], "relaxed_in": "r²SCAN+rVV10", "starting_structure": "a calculated one from the Open Quantum Materials Database"}, "values": {"refractive_index_at_long_wavelengths": 2.34, "electronic_permittivity": 5.46, "refractive_index_at_589_nm": 2.48, "refractive_index_at_589_nm_by_polarisation": {"across c": 2.52, "along c": 2.4}, "birefringence_at_long_wavelengths": 0.113, "birefringence_at_589_nm": 0.118, "abbe_number": 12, "onset_of_direct_absorption_at_1_per_μm_eV": 3.19, "onset_above_band_gap_eV": 0.43, "onset_of_direct_absorption_at_10_per_μm_eV": 3.67, "direct_absorption_at_589_nm_per_μm": 0, "efficiency_of_an_ideal_solar_cell_0.5_μm_thick_by_direct_absorption_percent": 2.5}, "ground_state": {"method": "r²SCAN+rVV10", "program": "dft", "energy_above_hull_meV_per_atom": 49, "magnetic_order": "none"}, "notes_on_the_results": {"notes": ["Every transition is moved up by 0.67 eV, which makes the least direct gap 3.09 eV, as in HSE06. The band gap in HSE06 is 2.76 eV, and without phonons nothing is absorbed between the two.", "The transition across r²SCAN+rVV10's least direct gap, at the zone-boundary point k = (0.5, 0.5, 0), is weak: its Kane energy 2|p|²/m is 0.14 eV, as a mean over polarisations (0.21 across c and 0.00 along c). The first transition at that point whose mean Kane energy is 1 eV or more lies 0.69 eV higher.", "Up to 10 eV, the mean ε₂, smoothed by 0.1 eV, has peaks of 9.3 at 4.7 eV, 7.6 at 8.3 eV and 6.2 at 9.1 eV.", "Sunlight (AM1.5G) offers 3.5 mA/cm² above the band gap of 2.76 eV, of which a film 500 nm thick on a mirror, with no reflection at its front, absorbs 1.1 by direct transitions. With only the radiative loss of a perfect absorber with that gap, a film's efficiency would be 2.5%. With so indirect a gap a real film also absorbs with a phonon's help, as silicon does, and could be far more efficient."]}, "run_times": {"this_property": ["HSE06 single point with band energies (7 atoms, 4×4×4 k-mesh, bands at 1 k-point): 22 s on 16 vCPUs (Intel Xeon).", "r²SCAN+rVV10 single point with independent-particle optics (7 atoms, 5×5×5 k-mesh, 80 bands, k·p interpolation between the k-points): 27 s on 4 vCPUs (Intel Xeon).", "r²SCAN+rVV10 single point with independent-particle optics (7 atoms, 5×5×5 k-mesh, 1 k-point for the optics, 14 empty bands): 18 s on 4 vCPUs (Intel Xeon).", "Together these used 8.9 vCPU-minutes."]}}